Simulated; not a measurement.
{"material": "amorphous SiO₂/largely crystalline HfO₂ with an oxide layer of 75% Ba and 25% Ga", "family": "dipole layers between amorphous silica and largely crystalline hafnia", "design": {"dopant": "Ba", "codopant": "Ga", "share": 25}, "added_cations_1e14_per_cm2": {"Ba": 5.44, "Ga": 1.81}, "method": "Learned potentials made this structure. NEP89 quenched the two films, and PET-MAD relaxed them, and then, with every mass set to 25 u, melted the middle of the stack at 5000 K, held it at 3200 K for 4.5 ps, cooled it to 1400 K in 9 ps and then to 100 K, and relaxed it. r²SCAN at 500 eV (PAW, Γ point, dipole correction) then relaxed it for up to 12 steps, towards 0.12 eV/Å. Atoms tagged 0 stayed where the potentials put them, and those tagged 2 moved as one body. The undoped stacks' and crystalline oxides' values were calculated beforehand in the DFT code, with the same PAW files. A threshold shift is the vacuum step of a blank, which is the same stack with a layer of HfO₂, less this stack's.", "check_against_measurements": "This method missed its check: for six elements, differences between mean shifts were 0.32 V off, where 0.25 was allowed and predicting no change gives 0.44. That supports a large change's direction, and not its size. The other quantities are unchecked. No measured shift was compared for Ba. No measured shift was compared for Ga.", "limits": "There is no silicon channel, gate metal or fixed charge, and the layer was put at the interface by hand. The potentials have no explicit long-range electrostatics. PET-MAD's energies favour large dipoles more than r²SCAN's do, so it probably exaggerates differences between layers. The slab's free faces can set its gap. The melt's height is fixed by an assumed volume for each oxide, which the added thickness mostly repeats.", "note": "This is one small glass. Its step scatters from glass to glass by 0.6 to 1.2 V, depending on the layer, so only the mean of many is a prediction. A state's shares are as the DFT code divides it among the atoms, and another division would give other shares.", "zero_of_the_shifts": "The blank only adds HfO₂ to HfO₂, which should shift nothing, yet its vacuum step lies 0.26 ± 0.05 V from that of the stack with no layer, for an unknown cause. So the zero of these shifts is unsure by about that much, and those from the blank were mostly more negative than the measured ones.", "threshold_shift_of_all_cells_V": {"mean": -0.986, "standard_error": 0.088, "cells": 128, "mean_from_the_stack_with_no_layer": -0.721}, "r2SCAN": {"vacuum_step_hafnia_less_silica_eV": -1.274, "slab_gap_eV": 3.407, "highest_filled_state_shares": {"Si": 0.07, "O": 0.93, "Hf": 0.0, "Ba": 0.0, "Ga": 0.0}, "lowest_empty_state_shares": {"Si": 0.18, "O": 0.6, "Hf": 0.08, "Ba": 0.11, "Ga": 0.03}, "threshold_shift_V": -0.509, "largest_force_left_eV_per_angstrom": 0.121, "dopants": {"Ba": {"effective_coordination_number": 6.55, "oxygen_bond_angstrom": 2.764, "share_of_its_oxygens_on_Si": 0.71, "share_of_its_oxygens_on_Hf": 0.4}, "Ga": {"effective_coordination_number": 4.72, "oxygen_bond_angstrom": 1.897, "share_of_its_oxygens_on_Si": 0.4, "share_of_its_oxygens_on_Hf": 0.7}}, "Si_O_Si_bridges": 41, "oxygens_on_one_Si": 14, "O_O_bonds": 0}, "structure_from_the_learned_potentials": {"cell_angstrom": [10.5, 10.5, 29.0], "elements": "Si Si Si O O Si O Si O O O O O Si O Si O Si O O O Si O O Si O O O O O Si Si Si O Si Si O Si O O O O Si O Si O O O O O Si Si O O O Si Si O O O Si O O Si O O O O O O O O O O Hf O Hf Hf Hf O O Hf O O O O O O Hf Hf O Hf Hf O O Hf Hf O O Hf Hf Hf O O O Hf O Hf O Hf Hf O O O O O Hf O O Hf O O O O O O O O O O Hf O O O O O Hf O O Hf O O O Hf O Ba O Ba O Ba O Ga Ba Ba O O O O O Ba Ga", "tags": "01111111100001010101110111110010001100111110011111000000000100001001011121112222112112211221212212122121211122121112112211112121121122212122222111111111111111111", "positions_angstrom": [[6.223, 4.49, 6.391], [3.965, 5.017, 10.922], [7.404, 3.81, 9.251], [0.396, 6.874, 10.494], [7.943, 5.961, 15.035], [2.47, 5.597, 8.503], [2.299, 5.503, 6.985], [2.025, 8.112, 12.806], [6.229, 8.917, 13.268], [4.187, 0.811, 5.74], [7.568, 8.087, 5.842], [6.368, 3.982, 7.919], [7.666, 4.291, 5.643], [7.235, 8.829, 12.006], [9.73, 7.758, 7.323], [5.426, 2.24, 11.088], [4.166, 2.169, 7.935], [1.209, 1.898, 14.662], [9.373, 4.705, 7.578], [1.126, 4.688, 9.279], [3.528, 7.833, 13.13], [2.057, 9.542, 15.486], [4.89, 8.663, 6.196], [10.146, 1.64, 15.023], [7.187, 4.626, 14.587], [7.337, 5.117, 10.219], [7.531, 7.173, 11.861], [4.344, 3.456, 11.366], [3.679, 10.112, 8.034], [10.27, 10.38, 7.051], [6.926, 9.402, 8.908], [9.988, 9.17, 8.065], [6.169, 7.696, 6.651], [6.127, 0.39, 8.216], [6.806, 5.748, 11.616], [0.869, 5.763, 11.664], [9.416, 6.224, 5.294], [9.2, 7.764, 5.789], [9.048, 3.305, 9.432], [2.518, 5.342, 11.583], [6.653, 2.627, 10.104], [0.059, 4.435, 11.873], [1.439, 8.001, 9.896], [8.571, 9.499, 8.742], [10.389, 3.931, 8.59], [1.441, 9.148, 13.972], [8.593, 9.601, 12.4], [5.18, 5.939, 11.448], [2.576, 7.097, 9.21], [0.874, 9.252, 16.521], [9.216, 4.729, 5.947], [3.746, 9.859, 6.414], [6.428, 7.874, 8.275], [5.076, 3.48, 5.786], [2.205, 9.547, 5.873], [0.645, 10.102, 5.718], [0.906, 2.618, 6.048], [0.977, 9.071, 8.685], [0.717, 1.18, 5.246], [3.732, 4.878, 9.328], [3.995, 2.358, 6.314], [5.842, 6.102, 6.353], [2.51, 2.918, 5.922], [4.596, 0.791, 8.697], [4.441, 1.11, 10.298], [0.59, 2.769, 7.668], [10.373, 3.712, 5.371], [1.884, 8.798, 11.28], [10.183, 8.895, 5.023], [7.012, 4.727, 12.903], [6.008, 1.638, 12.423], [6.626, 9.346, 10.517], [9.714, 4.716, 22.155], [5.91, 1.096, 18.306], [7.951, 4.967, 18.594], [3.56, 9.091, 15.736], [0.965, 0.581, 22.448], [6.214, 8.489, 23.545], [2.71, 3.243, 23.547], [6.214, 9.963, 22.156], [1.438, 1.847, 13.1], [9.84, 2.305, 19.837], [6.213, 1.991, 21.963], [0.859, 8.653, 19.987], [6.144, 9.016, 18.206], [4.462, 1.946, 23.92], [0.963, 1.951, 23.92], [6.23, 3.636, 18.118], [6.218, 2.309, 19.882], [9.713, 3.245, 23.548], [2.715, 9.966, 22.162], [9.657, 7.517, 19.823], [6.21, 3.242, 23.547], [0.997, 0.871, 20.269], [0.964, 7.199, 23.921], [9.716, 8.494, 23.549], [4.404, 10.052, 18.723], [2.714, 1.993, 21.962], [7.872, 8.649, 20.071], [4.463, 0.579, 22.447], [4.461, 5.828, 22.441], [7.808, 10.164, 18.52], [6.216, 7.24, 21.958], [0.972, 6.203, 20.263], [7.959, 1.946, 23.919], [0.903, 9.999, 18.491], [4.479, 6.09, 20.355], [2.698, 2.301, 19.809], [7.964, 7.196, 23.914], [0.963, 5.833, 22.445], [6.208, 7.544, 19.868], [0.959, 4.393, 23.974], [0.977, 3.38, 19.661], [10.067, 1.168, 18.144], [4.495, 3.418, 20.134], [4.462, 4.388, 23.969], [6.335, 2.497, 16.415], [9.399, 6.304, 18.228], [9.719, 1.996, 21.964], [2.714, 8.492, 23.547], [0.94, 6.859, 12.947], [4.665, 1.732, 15.827], [6.217, 6.142, 18.337], [7.941, 0.869, 20.154], [7.962, 4.389, 23.97], [7.934, 6.087, 20.331], [9.716, 9.966, 22.161], [7.79, 0.975, 16.689], [5.796, 4.421, 15.447], [6.212, 4.713, 22.155], [2.631, 7.431, 19.841], [2.72, 8.99, 18.459], [4.465, 7.194, 23.914], [2.712, 7.243, 21.961], [9.724, 7.245, 21.961], [4.379, 0.843, 20.31], [7.962, 5.828, 22.443], [4.496, 8.621, 20.147], [2.71, 4.716, 22.159], [7.963, 0.578, 22.448], [4.466, 9.636, 23.972], [7.962, 9.638, 23.973], [0.966, 9.642, 23.977], [4.529, 4.934, 18.7], [8.04, 3.412, 19.97], [5.064, 7.161, 14.974], [3.222, 3.484, 17.975], [0.992, 4.993, 17.469], [1.787, 3.088, 15.636], [1.788, 2.555, 10.829], [7.782, 3.106, 14.943], [3.075, 2.142, 16.647], [9.341, 8.031, 14.43], [4.322, 0.035, 13.452], [2.716, 0.986, 18.15], [2.163, 0.707, 15.355], [9.153, 3.584, 17.565], [3.106, 6.259, 18.208], [9.51, 9.122, 18.31], [8.615, 1.85, 12.679], [9.323, 2.005, 16.602]]}, "structure_after_r2SCAN": {"cell_angstrom": [10.5, 10.5, 29.0], "elements": "Si Si Si O O Si O Si O O O O O Si O Si O Si O O O Si O O Si O O O O O Si Si Si O Si Si O Si O O O O Si O Si O O O O O Si Si O O O Si Si O O O Si O O Si O O O O O O O O O O Hf O Hf Hf Hf O O Hf O O O O O O Hf Hf O Hf Hf O O Hf Hf O O Hf Hf Hf O O O Hf O Hf O Hf Hf O O O O O Hf O O Hf O O O O O O O O O O Hf O O O O O Hf O O Hf O O O Hf O Ba O Ba O Ba O Ga Ba Ba O O O O O Ba Ga", "tags": "01111111100001010101110111110010001100111110011111000000000100001001011121112222112112211221212212122121211122121112112211112121121122212122222111111111111111111", "positions_angstrom": [[6.223, 4.49, 6.391], [3.998, 5.095, 10.689], [7.47, 3.858, 9.164], [0.435, 6.896, 10.416], [7.822, 6.112, 14.788], [2.409, 5.561, 8.314], [2.118, 5.409, 6.828], [2.218, 7.958, 12.664], [6.414, 8.996, 13.181], [4.187, 0.811, 5.74], [7.568, 8.087, 5.842], [6.368, 3.982, 7.919], [7.666, 4.291, 5.643], [7.323, 8.939, 11.846], [9.73, 7.758, 7.323], [5.469, 2.359, 11.051], [4.166, 2.169, 7.935], [0.902, 1.957, 13.97], [9.373, 4.705, 7.578], [1.118, 4.726, 9.216], [3.685, 7.673, 13.132], [2.009, 9.816, 15.069], [4.89, 8.663, 6.196], [9.911, 1.598, 14.477], [7.14, 4.814, 14.155], [7.493, 5.269, 9.932], [7.576, 7.325, 11.55], [4.395, 3.571, 11.227], [3.679, 10.112, 8.034], [10.27, 10.38, 7.051], [6.92, 9.426, 8.869], [9.988, 9.17, 8.065], [6.169, 7.696, 6.651], [6.127, 0.39, 8.216], [6.86, 5.921, 11.27], [0.913, 5.754, 11.554], [9.416, 6.224, 5.294], [9.2, 7.764, 5.789], [9.075, 3.262, 9.408], [2.573, 5.414, 11.385], [6.711, 2.73, 10.085], [0.076, 4.449, 11.744], [1.516, 7.946, 9.786], [8.571, 9.499, 8.742], [10.389, 3.931, 8.59], [1.643, 9.162, 13.613], [8.688, 9.72, 12.121], [5.241, 6.057, 11.03], [2.569, 7.069, 8.956], [0.683, 9.528, 15.9], [9.216, 4.729, 5.947], [3.746, 9.859, 6.414], [6.428, 7.874, 8.275], [5.076, 3.48, 5.786], [2.205, 9.547, 5.873], [0.645, 10.102, 5.718], [0.906, 2.618, 6.048], [0.977, 9.071, 8.685], [0.717, 1.18, 5.246], [3.685, 4.835, 9.115], [3.995, 2.358, 6.314], [5.842, 6.102, 6.353], [2.51, 2.918, 5.922], [4.596, 0.791, 8.697], [4.486, 1.171, 10.285], [0.59, 2.769, 7.668], [10.373, 3.712, 5.371], [2.187, 8.619, 11.126], [10.183, 8.895, 5.023], [7.11, 4.88, 12.501], [6.018, 1.751, 12.385], [6.553, 9.477, 10.454], [9.32, 5.006, 21.327], [5.507, 1.371, 17.447], [7.596, 5.206, 17.79], [3.517, 9.604, 15.613], [0.572, 0.87, 21.62], [5.82, 8.779, 22.717], [2.316, 3.532, 22.72], [5.82, 10.253, 21.328], [0.963, 1.758, 12.405], [9.428, 2.642, 18.996], [5.82, 2.28, 21.135], [0.398, 8.922, 19.294], [5.861, 9.249, 17.323], [4.068, 2.236, 23.092], [0.57, 2.241, 23.092], [5.879, 3.873, 17.355], [5.812, 2.553, 19.074], [9.32, 3.534, 22.72], [2.322, 10.256, 21.334], [9.283, 7.736, 19.002], [5.817, 3.531, 22.719], [0.621, 1.167, 19.468], [0.57, 7.489, 23.093], [9.323, 8.783, 22.721], [4.041, 10.278, 17.77], [2.32, 2.283, 21.134], [7.529, 8.937, 19.272], [4.07, 0.869, 21.619], [4.068, 6.117, 21.613], [7.519, 10.422, 17.726], [5.823, 7.529, 21.13], [0.6, 6.463, 19.424], [7.566, 2.236, 23.091], [0.474, 10.276, 17.847], [4.083, 6.377, 19.534], [2.337, 2.555, 18.998], [7.571, 7.486, 23.086], [0.569, 6.122, 21.617], [5.868, 7.835, 19.04], [0.566, 4.683, 23.146], [0.628, 3.634, 18.806], [9.502, 1.288, 17.452], [4.1, 3.704, 19.342], [4.069, 4.677, 23.141], [5.976, 2.643, 15.691], [9.075, 6.493, 17.421], [9.326, 2.285, 21.136], [2.321, 8.781, 22.719], [1.052, 6.801, 12.863], [4.319, 2.011, 14.982], [5.844, 6.399, 17.511], [7.511, 1.153, 19.348], [7.568, 4.678, 23.142], [7.551, 6.367, 19.49], [9.322, 10.255, 21.333], [7.414, 1.11, 15.883], [5.654, 4.578, 14.79], [5.819, 5.003, 21.327], [2.258, 7.68, 19.045], [2.277, 9.315, 17.872], [4.072, 7.484, 23.086], [2.319, 7.532, 21.133], [9.331, 7.535, 21.134], [4.008, 1.111, 19.448], [7.569, 6.118, 21.615], [4.188, 8.892, 19.247], [2.317, 5.005, 21.331], [7.57, 0.867, 21.62], [4.072, 9.926, 23.144], [7.569, 9.927, 23.145], [0.572, 9.931, 23.15], [4.158, 5.19, 17.91], [7.624, 3.718, 19.238], [5.276, 7.44, 15.041], [2.89, 3.765, 17.132], [0.655, 5.2, 16.587], [1.447, 3.268, 14.777], [1.996, 2.538, 10.426], [7.76, 3.317, 14.534], [2.758, 2.414, 15.844], [9.314, 8.411, 14.311], [4.365, -0.063, 13.005], [2.308, 1.271, 17.329], [1.999, 0.904, 14.634], [8.911, 3.709, 17.029], [2.762, 6.545, 17.368], [9.142, 9.258, 17.422], [8.696, 2.02, 12.103], [8.899, 2.247, 15.838]]}, "run_times": ["melt and quench of 2 cells with the learned potential PET-MAD, 64 runs (161 atoms): 2,061 to 5,702 s each on 4 vCPUs (AMD EPYC, Intel Xeon).", "r²SCAN relaxation, 128 runs (161 atoms): 118 to 1,322 s each on 16 vCPUs (AMD EPYC, Intel Xeon).", "HSE06 single point, 4 runs (161 atoms): 533 to 965 s each on 16 vCPUs (AMD EPYC, Intel Xeon)."]}